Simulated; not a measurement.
{"formula": "SmBi2O4I", "space_group": "P4/mmm", "property": "effective masses", "method": {"name": "r²SCAN without spin–orbit coupling or phonons, as the bare bands' conductivity masses, averaged over each edge's carriers at 300 K", "program": "Our DFT code and BoltzTraP2 26.3.1", "known_error": "Without spin–orbit coupling, masses in compounds of Tl, Pb, Bi, Po or At can be far off, and in our tests on two lead chalcogenides were about four times the measured ones or more."}, "notes": ["A carrier's mass is the harmonic mean over directions.", "The distance to the next band is the least at one k-point, among the states within 0.1 eV of the edge.", "Spin–orbit coupling on its heavy atoms can change the masses markedly.", "Real 4f levels, which are left out, can lie within the gap, and then take the place of a band edge.", "Values are capped at 50 mₑ. A heavier mass is only rough, and the interpolation's noise can make it far too light.", "The remaining notes are on the crystal's structure and ground state.", "Sm is calculated as trivalent, with its 4f electrons held in the core, so their moment and levels are left out. Its PAW file is pslibrary's, regenerated with an added f projector that was set by agreement with VASP.", "The gap in r²SCAN is typically 20 to 30% too narrow, by our tests.", "With spin–orbit coupling a gap in r²SCAN is usually too narrow, so it needn't be nearer the real one than the gap without.", "The ground state's values with spin–orbit coupling are our DFT code's without it, plus the changes that VASP finds in r²SCAN, since our DFT code can't add it with our PAW files that hold 4f electrons in the core."], "caution": "The crystal's structure or ground state is in some doubt; see the notes after the results.", "structure": {"cell": {"a": 3.951, "c": 9.713}, "sites": [["Sm", "1a", 0, 0, 0], ["Bi", "2h", 0.5, 0.5, 0.2569], ["O", "4i", 0, 0.5, 0.1466], ["I", "1b", 0, 0, 0.5]], "relaxed_in": "r²SCAN", "starting_structure": "a measured one from the Crystallography Open Database"}, "values": {"electron_mass_mₑ": 0.24, "electron_masses_by_direction_mₑ": {"in the ab plane": 0.19, "along c": 0.53}, "electron_density_of_states_mass_mₑ": 0.26, "effective_density_of_conduction_states_at_300_K_per_cm3": 3.3e+18, "conduction_bottom_at": "Γ", "distance_to_the_next_conduction_band_eV": 1.68, "hole_mass_mₑ": 0.81, "hole_masses_by_direction_mₑ": {"in the ab plane": 0.54, "along c": "over 50"}, "hole_density_of_states_mass_mₑ": 3.3, "effective_density_of_valence_states_at_300_K_per_cm3": 1.5e+20, "valence_top_at": "X", "distance_to_the_next_valence_band_eV": 0.18}, "ground_state": {"method": "r²SCAN", "program": "our DFT code", "energy_above_hull_meV_per_atom": 0, "magnetic_order_without_4f_moments": "none"}, "notes_on_the_results": {"notes": ["Holes, whose edge lies at X: 0.54 mₑ in the ab plane and 150 along c, with a harmonic mean of 0.81. Their density-of-states mass, with all bands and valleys, is 3.33 mₑ. At the edge's own wavevector, the next band lies 0.53 eV lower. Among the states within 0.1 eV of the edge, that vertical distance falls to about 0.18 eV.", "The remaining notes are on the crystal's structure and ground state.", "The ground state's band edges weren't searched for again with spin–orbit coupling, so its gap with that may be too wide."]}, "run_times": {"this_property": ["Our DFT code, r²SCAN single point with band energies, 2 runs (8 atoms, 64 k-points): 9 s (bands at 50 k-points) and 16 s (bands at 187 k-points) on 4 vCPUs (AMD EPYC).", "Our DFT code, r²SCAN single point with band energies, 4 runs (8 atoms, 64 k-points): from 5 s (bands at 320 k-points) to 8 s (bands at 247 k-points) on 16 vCPUs (AMD EPYC), summing to 27 s.", "BoltzTraP2, band interpolation and Boltzmann transport (8 atoms, 3 bands, 699 irreducible k-points): 23 s on 4 vCPUs (AMD EPYC).", "Together these used 10 vCPU-minutes."]}}